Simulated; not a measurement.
{"formula": "Sr2MgIn4Ga3", "space_group": "P-4m2", "property": "orbital make-up of the electronic states", "method": {"name": "r²SCAN, with Löwdin's projections of the states", "program": "our DFT code", "known_error": "In our tests on 61 crystals, our DFT code and VASP agreed within 0.05 eV on a centre and 1 point on a share nine times in ten, but another choice of orbitals often changes a share by 10 to 60% of itself, and typically moves a centre by 0.1 eV, or by 0.3 for an early metal's d and 0.7 for a metal's p."}, "notes": ["Our DFT code projects the states on free atoms' orbitals, made orthogonal by Löwdin's method, and our own script averages over energy, so counts and shares are approximate.", "A shell's centre is the mean energy of the middle 80% of its filled states, over all its element's atoms, and its marks are the means around their 10% and 90% points. Its count includes its share of the bonds, so a formally empty shell has one too.", "Energies are from the Fermi level, and states are counted down to −17 eV. A shell may have gaps between its marks, so its centre is a mean and needn't be a level. Weight in a distant band can pull a mark far out, and the centre too.", "Densities of states are of both spins, and are converged to about 5%, except beside narrow peaks and in dips. Those at the Fermi level are averaged over about 0.1 eV, so beside a steep edge they take in its tail.", "The rest of the states lies in shells that aren't named, such as most elements' outer s, or in no orbital, as between the atoms. Most metals' empty p shells aren't projected on, so their neighbours' counts and shares take in part of that weight.", "The empty d shell of Sr is projected on for the shares, and not for the counts.", "The d shell of Sr is wide enough to take in part of the neighbours' states, so its weight at the Fermi level can be too high.", "These states are calculated without spin–orbit coupling, which would split In 5p."], "values": {"filled_shells": {"In 5s": {"electrons_per_atom": 1.2, "centre_eV": -5.95, "lower_mark_eV": -9.0, "upper_mark_eV": -2.1}, "In 5p": {"electrons_per_atom": 2.4, "centre_eV": -2.97, "lower_mark_eV": -7.6, "upper_mark_eV": -0.7}, "Ga 4s": {"electrons_per_atom": 1.2, "centre_eV": -6.66, "lower_mark_eV": -9.2, "upper_mark_eV": -2.8}, "Ga 4p": {"electrons_per_atom": 2.5, "centre_eV": -3.05, "lower_mark_eV": -6.9, "upper_mark_eV": -0.8}}, "states_at_the_fermi_level_per_eV_per_atom": 0.23, "mean_states_per_eV_per_atom_in_ranges_from_the_fermi_level": {"−1.5 to 0 eV": 0.36, "−0.3 to 0 eV": 0.23, "0 to 0.3 eV": 0.28, "0 to 1.5 eV": 0.4}, "shares_at_the_fermi_level_percent": {"In 5p": 39, "Ga 4p": 21, "Sr 4d": 19, "In 5s": 9, "Ga 4s": 5, "the rest": 7}, "states_at_the_fermi_level_per_eV_per_atom_of_its_element": {"Sr 4d": 0.21, "In 5s": 0.052, "In 5p": 0.22, "Ga 4s": 0.035, "Ga 4p": 0.16}}, "structure": {"cell": {"a": 4.639, "c": 11.812}, "sites": [["Sr", "2g", 0, 0.5, 0.2566], ["Mg", "1a", 0, 0, 0], ["In", "1c", 0.5, 0.5, 0.5], ["In", "1d", 0, 0, 0.5], ["In", "2g", 0, 0.5, 0.8607], ["Ga", "1b", 0.5, 0.5, 0], ["Ga", "2g", 0, 0.5, 0.6358]], "relaxed_in": "r²SCAN", "starting_structure": "a calculated one from the Alexandria database"}, "ground_state": {"method": "r²SCAN", "program": "our DFT code", "energy_above_hull_meV_per_atom": 37, "magnetic_order": "none"}, "notes_on_the_results": {"notes": ["Within 1.5 eV of the Fermi level the density of states, per eV and atom and averaged over about 0.1 eV, is highest (0.56) at +0.80 eV. Within 1.5 eV of the Fermi level it is lowest (0.18) at +0.40 eV."]}, "run_times": {"this_property": ["Our DFT code, r²SCAN single point with density of states, 2 runs (10 atoms, 192 k-points, 1,176-point k-mesh for the density of states): 32 to 39 s each on 16 vCPUs (AMD EPYC).", "Of these, the runs added for the analysis of the shells (methods run: r²SCAN) used 10 vCPU-minutes.", "Of these, the runs added for the analysis of the Fermi level (methods run: r²SCAN) used 8.5 vCPU-minutes.", "A calculation may also rest on runs that weren't added for it."]}}